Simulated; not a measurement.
{"step": "BCl2* → BCl* + Cl*", "face": "Mo(110)", "about": "Part of a network of reactions for the thermal atomic layer deposition of Mo on itself. The slab was cut from the crystal at rev-vdW-DF2's lattice (a = 3.149 Å), and is 6.7 Å thick, with its lowest 50% of atoms held. In rev-vdW-DF2's tests of this slab with Cl, CO and an adatom, a finer k-mesh than the energies' moved an energy of adsorption by up to 0.03 eV (1.5%), a wider cell (where the site was the same) by 0.02 eV (0.8%), and more held layers by 0.02 eV (0.9%), where the percentages are of those energies' mean size. ", "method": "Plane-wave PAW DFT in our DFT code. rev-vdW-DF2 made the structures and vibrations, from starts that learned potentials proposed, and r²SCAN+rVV10, optB88-vdW and RPBE are single points on those structures. optB88-vdW is close kin to rev-vdW-DF2, so their agreement shows little, and RPBE has no dispersion, so it binds large fragments too weakly. A star marks what is adsorbed. Each fragment is alone in its cell on a clean face, where a film that grows is crowded and rough. Energies are electronic, with no zero-point energy unless they say so. The slab is Mo64, with its lowest 32 atoms held, in a cell of 1.12 nm² by 22.5 Å, with a dipole correction. Its k-mesh is 2×2 shifted for structures and 3×3 for energies, which are extrapolated from a Gaussian smearing of 0.2 eV. Each energy had a search for lower electronic states. rev-vdW-DF2's also tested for a magnet, and the other methods have spin only where it found one. Wavenumbers are with the slab held still, so by the reduced mass the stretch of a bond to one of its atoms is too low, by up to about half where that atom is much the lighter. Reactants and products are each at their lowest found, and apart, from runs that aren't among those timed here. Atoms count as bonded within 1.22 times the sum of their covalent radii plus 0.1 Å, and hollows of different stacking aren't told apart.", "search": "The learned potential PET-MAD began 18 scans and 40 guesses with the bonds half made, and refined the lowest, which it also tried at 24 other places. Another learned potential climbed from 32 copies of the lowest tops. DFT tried 4 of the lowest paths, and a lower one may exist. Moves between sites and conformers are taken to be faster than the step. One calculator jumped between all these structures, which is the likely cause of any warning on its trajectory's energy.", "known_errors": ["Against 15 barriers of small molecules on Ru, Rh, Ir and NiAl, derived from measurements (three are those of functionals that match molecular beams, one of them RPBE), the mean absolute error was 0.41 eV (46% of the mean size) in rev-vdW-DF2, 0.50 (55%) in r²SCAN+rVV10, 0.35 (39%) in optB88-vdW and 0.16 (18%) in RPBE. On average rev-vdW-DF2 put the 7 from the gas 0.56 eV (77%) too low, the 5 splittings on the surface 0.29 eV (31%) too low and the 3 recombinations 0.28 eV (22%) too high. In rev-vdW-DF2, 29 differences between them of over 0.2 eV (0.87 on average) were 58% off, and 86% had the right sign. So rev-vdW-DF2 missed our pass mark (0.2 eV and 25%, with differences under 50% off and 85% right in sign). RPBE met it. Trends between faces are barely tested. No measured case had a halogen, a precursor or a large ligand, or was on Mo or a silicide.", "A random 162 steps were searched again on PET-MAD alone, about three times as hard and from another seed. In rev-vdW-DF2 its top was over 0.1 eV lower (about 14% of a typical barrier) in 24, and that much higher in 11. Only 10 of the lower ones were converged saddles that lead to the products, and those were at most 0.5 eV lower.", "As a test of the program alone, VASP made r²SCAN+rVV10 single points on the same structures for 1099 steps of smaller fragments without spin. Its barriers differed from our DFT code's by a mean 0.004 eV (0.6% of their mean size), and by at most 0.03."], "outcome": "The top is a saddle that was converged on DFT's forces, with a negative curvature along its mode. DFT relaxations from its two sides gave the structures before and after it. Those could stop at 0.05 eV/Å, so either may be a shelf and no true minimum.", "top_above_the_reactants_eV": {"rev-vdW-DF2": 0.06, "r²SCAN+rVV10": 0.06, "optB88-vdW": 0.05, "RPBE": 0.06, "range": "0.01 eV, of values near zero (0.01 eV without RPBE)"}, "reaction_energy_eV": {"rev-vdW-DF2": -1.14, "r²SCAN+rVV10": -1.24, "optB88-vdW": -1.17, "RPBE": -1.27, "range": "0.13 eV, 11% of their mean size (0.10 eV without RPBE)", "signs": "agree"}, "rates": {"about": "By transition-state theory, at kT/h over the highest in free energy of the top and the two sides, with no tunnelling, diffusion or count of equivalent paths. Where two fragments meet, a constant is per site, and is to be multiplied by both coverages. The adsorbate's atoms vibrate harmonically on a rigid slab, with imaginary modes and those under 50 cm⁻¹ raised to that, which understates the entropy of what is loosely bound.", "°C": [200, 300, 400], "forward": {"rev-vdW-DF2_zero_point_change_to_the_top_eV": -0.02, "rev-vdW-DF2_prefactor_over_the_top_at_300_°C_per_s": "5.1e+12", "log10_rate_constant_per_s": {"rev-vdW-DF2": [12.3, 12.4, 12.4], "r²SCAN+rVV10": [12.2, 12.3, 12.4], "optB88-vdW": [12.4, 12.4, 12.5], "RPBE": [12.3, 12.4, 12.4], "range": [0.2, 0.1, 0.1], "range_without_RPBE": [0.2, 0.1, 0.1]}}, "backward": {"rev-vdW-DF2_zero_point_change_to_the_top_eV": -0.02, "rev-vdW-DF2_prefactor_over_the_top_at_300_°C_per_s": "2.4e+12", "log10_rate_constant_per_s": {"rev-vdW-DF2": [-0.2, 2.0, 3.5], "r²SCAN+rVV10": [-1.3, 1.1, 2.8], "optB88-vdW": [-0.5, 1.8, 3.4], "RPBE": [-1.6, 0.9, 2.6], "range": [1.4, 1.1, 0.9], "range_without_RPBE": [1.1, 0.9, 0.7]}}}, "in_rev-vdW-DF2": {"apart": {"BCl2*": "Cl to 2 Mo; B to 3 Mo; Cl to 1 Mo", "BCl*": "B to 4 Mo", "Cl*": "Cl to 3 Mo"}, "along_the_path": {"before": {"eV_against_the_top_on_the_structures_mesh": -0.04, "parting_B2–Cl3_Å": 1.94, "bonded": "Cl to 1 Mo; B to 3 Mo; Cl to 2 Mo"}, "top": {"eV_against_the_top_on_the_structures_mesh": 0.0, "parting_B2–Cl3_Å": 2.18, "bonded": "Cl to 1 Mo; B to 3 Mo; Cl to 2 Mo"}, "after": {"eV_against_the_top_on_the_structures_mesh": -0.74, "parting_B2–Cl3_Å": 3.02, "bonded": "B to 3 Mo; Cl to 3 Mo"}}, "at_the_top": {"bonds_to_the_slab_Å": {"Cl1–Mo(s)": [2.79], "B2–Mo(s)": [2.17, 2.33, 2.4], "Cl3–Mo(s)": [2.54, 2.6]}, "own_bonds_Å": {"Cl1–B2": 1.82, "B2–Cl3": 2.18}, "bader_charge_e": -0.95, "bader_charges_e": {"Cl1": -0.67, "B2": 0.26, "Cl3": -0.55}, "work_function_eV": {"clean": 4.84, "with_it": 4.81}, "d_band_centre_of_the_bonded_atoms_when_clean_eV": -0.21, "largest_move_of_a_slab_atom_Å": 0.11, "wavenumbers_cm-1": "156i 70 100 121 143 224 290 361 696", "structure_Å": "Cl1 0.00 0.00 2.82; B2 1.12 -0.66 1.55; Cl3 1.76 -2.65 2.19; Mo(s) -0.47 0.20 0.08; Mo(s) 0.44 -2.39 0.02; Mo(s) 2.37 0.21 0.00; Mo(s) 3.27 -2.45 0.08"}}, "run_times": ["a search for a fragment's poses with the learned potential PET-MAD (67 atoms): 295 s on 16 vCPUs (AMD EPYC).", "a search for a step's saddles with the learned potential PET-MAD (67 atoms): 392 s on 16 vCPUs (AMD EPYC).", "rev-vdW-DF2 search for a saddle and its ends in our DFT code, with the learned potential PET-MAD choosing the steps, 2 runs (67 atoms): 370 to 976 s each on 16 vCPUs (AMD EPYC).", "rev-vdW-DF2 relaxation of a slab in our DFT code (64 atoms): 29 s on 16 vCPUs (AMD EPYC).", "rev-vdW-DF2 single point on a slab in our DFT code, with a search for lower electronic states, 3 runs (64 to 67 atoms): 19 to 329 s each on 16 vCPUs (AMD EPYC).", "r²SCAN+rVV10 single point on a slab in our DFT code, with a search for lower electronic states, 2 runs (64 to 67 atoms): 123 to 215 s each on 16 vCPUs (AMD EPYC).", "optB88-vdW single point on a slab in our DFT code, with a search for lower electronic states, 2 runs (64 to 67 atoms): 37 to 40 s each on 16 vCPUs (AMD EPYC).", "RPBE single point on a slab in our DFT code, with a search for lower electronic states, 2 runs (64 to 67 atoms): 32 to 50 s each on 16 vCPUs (AMD EPYC).", "searches for saddles and their ends with a learned potential, and not DFT (67 atoms): 6 s on one shared H100.", "rev-vdW-DF2 force constants of an adsorbate by finite differences in our DFT code (67 atoms): 342 s on 16 vCPUs (AMD EPYC)."]}